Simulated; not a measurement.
{"formula": "BaPtGa6", "space_group": "P4/mmm", "property": "orbital make-up of the electronic states", "method": {"name": "r²SCAN, with Löwdin's projections of the states", "program": "our DFT code", "known_error": "In our tests on 61 crystals, our DFT code and VASP agreed within 0.05 eV on a centre and 1 point on a share nine times in ten, but another choice of orbitals often changes a share by 10 to 60% of itself, and typically moves a centre by 0.1 eV, or by 0.3 for an early metal's d and 0.7 for a metal's p."}, "notes": ["Our DFT code projects the states on free atoms' orbitals, made orthogonal by Löwdin's method, and our own script averages over energy, so counts and shares are approximate.", "A shell's centre is the mean energy of the middle 80% of its filled states, over all its element's atoms, and its marks are the means around their 10% and 90% points. Its count includes its share of the bonds, so a formally empty shell has one too.", "Energies are from the Fermi level, and states are counted down to −12 eV, or −17 for Ba 5p, Ga 4s and Ga 4p. A shell may have gaps between its marks, so its centre is a mean and needn't be a level. Weight in a distant band can pull a mark far out, and the centre too.", "Densities of states are of both spins, and are converged to about 5%, except beside narrow peaks and in dips. Those at the Fermi level are averaged over about 0.1 eV, so beside a steep edge they take in its tail.", "The rest of the states lies in shells that aren't named, such as most elements' outer s, or in no orbital, as between the atoms. Most metals' empty p shells aren't projected on, so their neighbours' counts and shares take in part of that weight.", "The empty d shell of Ba is projected on for the shares, and not for the counts.", "The d shell of Ba is wide enough to take in part of the neighbours' states, so its weight at the Fermi level can be too high.", "These states are calculated without spin–orbit coupling, which would split Ba 5p and Pt 5d."], "structure": {"cell": {"a": 4.461, "c": 8.118}, "sites": [["Ba", "1a", 0, 0, 0], ["Pt", "1b", 0, 0, 0.5], ["Ga", "2h", 0.5, 0.5, 0.1581], ["Ga", "4i", 0, 0.5, 0.335]], "relaxed_in": "r²SCAN", "starting_structure": "a calculated one from the Open Quantum Materials Database"}, "values": {"filled_shells": {"Ba 5p": {"electrons_per_atom": 5.9, "centre_eV": -13.49, "lower_mark_eV": -13.7, "upper_mark_eV": -11.7}, "Pt 5d": {"electrons_per_atom": 8.9, "centre_eV": -3.88, "lower_mark_eV": -5.7, "upper_mark_eV": -2.0}, "Ga 4s": {"electrons_per_atom": 1.1, "centre_eV": -6.51, "lower_mark_eV": -9.6, "upper_mark_eV": -2.3}, "Ga 4p": {"electrons_per_atom": 2.2, "centre_eV": -3.44, "lower_mark_eV": -8.8, "upper_mark_eV": -0.6}}, "states_at_the_fermi_level_per_eV_per_atom": 0.28, "mean_states_per_eV_per_atom_in_ranges_from_the_fermi_level": {"−1.5 to 0 eV": 0.38, "−0.3 to 0 eV": 0.28, "0 to 0.3 eV": 0.33, "0 to 1.5 eV": 0.25}, "shares_at_the_fermi_level_percent": {"Ga 4p": 67, "Ba 5d": 14, "Ga 4s": 10, "Pt 5d": 6, "the rest": 4}, "states_at_the_fermi_level_per_eV_per_atom_of_its_element": {"Ba 5d": 0.3, "Pt 5d": 0.13, "Ga 4s": 0.036, "Ga 4p": 0.25}}, "ground_state": {"method": "r²SCAN", "program": "our DFT code", "energy_above_hull_meV_per_atom": 0, "magnetic_order": "none"}, "notes_on_the_results": {"notes": ["Within 1.5 eV of the Fermi level the density of states, per eV and atom and averaged over about 0.1 eV, is highest (0.48) at the lower end of that range. Within 1.5 eV of the Fermi level it is lowest (0.18) at +1.10 eV."]}, "run_times": {"this_property": ["Our DFT code, r²SCAN single point with density of states, 2 runs (8 atoms, 320 k-points, 1,800-point k-mesh for the density of states): 13 to 15 s each on 16 vCPUs (AMD EPYC).", "Of these, the runs added for the analysis of the shells (methods run: r²SCAN) used 3.5 vCPU-minutes.", "Of these, the runs added for the analysis of the Fermi level (methods run: r²SCAN) used 4.0 vCPU-minutes.", "A calculation may also rest on runs that weren't added for it."]}}